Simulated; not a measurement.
{"formula": "Hf4Zn", "space_group": "I4/mmm", "property": "orbital make-up of the electronic states", "method": {"name": "r²SCAN, with Löwdin's projections of the states", "program": "our DFT code", "known_error": "In our tests on 61 crystals, our DFT code and VASP agreed within 0.05 eV on a centre and 1 point on a share nine times in ten, but another choice of orbitals often changes a share by 10 to 60% of itself, and typically moves a centre by 0.1 eV, or by 0.3 for an early metal's d and 0.7 for a metal's p."}, "notes": ["Our DFT code projects the states on free atoms' orbitals, made orthogonal by Löwdin's method, and our own script averages over energy, so counts and shares are approximate.", "A shell's centre is the mean energy of the middle 80% of its filled states, over all its element's atoms, and its marks are the means around their 10% and 90% points. Its count includes its share of the bonds, so a formally empty shell has one too.", "In our tests against measurement (in arXiv:1505.05245 and arXiv:2007.11150), r²SCAN put the d states of Zn and Cd 1.6 to 3.2 eV too high.", "Energies are from the Fermi level, and states are counted down to −17 eV. A shell may have gaps between its marks, so its centre is a mean and needn't be a level. Weight in a distant band can pull a mark far out, and the centre too.", "Densities of states are of both spins, and are converged to about 5%, except beside narrow peaks and in dips. Those at the Fermi level are averaged over about 0.1 eV, so beside a steep edge they take in its tail.", "The rest of the states lies in shells that aren't named, such as most elements' outer s, or in no orbital, as between the atoms. Most metals' empty p shells aren't projected on, so their neighbours' counts and shares take in part of that weight.", "These states are calculated without spin–orbit coupling, which would split Hf 5d."], "structure": {"cell": {"a": 3.222, "c": 19.998}, "sites": [["Hf", "4e", 0, 0, 0.193], ["Hf", "4e", 0, 0, 0.4118], ["Zn", "2a", 0, 0, 0]], "relaxed_in": "r²SCAN", "starting_structure": "a calculated one from the Alexandria database"}, "values": {"filled_shells": {"Hf 5d": {"electrons_per_atom": 3.1, "centre_eV": -1.65, "lower_mark_eV": -3.8, "upper_mark_eV": -0.3}, "Zn 3d": {"electrons_per_atom": 9.9, "centre_eV": -7.38, "lower_mark_eV": -7.5, "upper_mark_eV": -7.2}}, "states_at_the_fermi_level_per_eV_per_atom": 1.02, "mean_states_per_eV_per_atom_in_ranges_from_the_fermi_level": {"−1.5 to 0 eV": 0.99, "−0.3 to 0 eV": 1.06, "0 to 0.3 eV": 0.92, "0 to 1.5 eV": 0.78}, "shares_at_the_fermi_level_percent": {"Hf 5d": 83, "the rest": 16}, "states_at_the_fermi_level_per_eV_per_atom_of_its_element": {"Hf 5d": 1.06, "Zn 3d": 0.017}}, "ground_state": {"method": "r²SCAN", "program": "our DFT code", "energy_above_hull_meV_per_atom": 42, "magnetic_order": "none"}, "notes_on_the_results": {"notes": ["Within 1.5 eV of the Fermi level the density of states, per eV and atom and averaged over about 0.1 eV, is highest (1.29) at −0.80 eV. It stays above half of that from −2.03 to −0.53 eV, which reaches beyond those 1.5 eV. Within 1.5 eV of the Fermi level it is lowest (0.54) at +1.20 eV."]}, "run_times": {"this_property": ["Our DFT code, r²SCAN single point with density of states (5 atoms, 11×11×11 k-mesh, 21×21×21 k-mesh for the density of states): 17 s on 16 vCPUs (AMD EPYC)."]}}